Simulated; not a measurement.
{"material": "P4/nmm BiOCl(001) on Pnma SrRuO₃(010)", "what": "A dielectric film's permittivity, and the inverse capacitance of its ideal interface, calculated in r²SCAN+rVV10", "check_against_measurements": "The interface capacitance from this method failed its check against measurements, so it is only an ideal, abrupt interface's and shouldn't be taken for a real device's. On six measured capacitors it did worse than guessing, being about 60 m²/F too low for two of amorphous Al₂O₃, for which sapphire stood in, and from 7 too low to 9 too high for the others. The permittivities were far better than guessing, but also missed the bars that were set beforehand: the static one through a few crystals with soft modes, and the electronic one narrowly.", "cell": {"method": "Both lattices are from r²SCAN+rVV10 in VASP, and the electrode is strained to fit the film. This is the pair's smallest fit, whose faces needn't be those that would grow. The learned potential PET-MAD, with D3's dispersion, relaxed 32 placings and chose the endings and how the two lie. The potential has no spin, so it held the electrode rigid, with stand-ins for any Fe or Co. r²SCAN+rVV10 in our DFT code then relaxed the stack to 0.01 eV/Å, within any symmetry that it nearly had, and with the electrode's last 3 Å held where that potential left it. In DFT the electrode started as a ferromagnet. It wasn't searched for unstable modes, and nothing tests whether the two would react.", "film": {"bulk_lattice_lengths_A": [3.893, 3.893, 7.352], "atoms": 60, "thickness_between_outer_atoms_A": 34.6, "plane_at_the_interface_before_relaxing": "2 Cl"}, "electrode": {"bulk_lattice_lengths_A": [5.531, 7.848, 5.568], "atoms": 30, "thickness_between_outer_atoms_A": 10.0, "plane_at_the_interface_before_relaxing": "4 O and 2 Ru", "strain_in_the_plane": "−0.5% and −1.1%"}, "shortest_distance_across": "2.44 Å, from the electrode's Ru to the film's Cl"}, "with_frozen_ions": {"method": "r²SCAN+rVV10, with electrons and then holes drawn in by a charged sheet over the film. The ions are frozen.", "program": "our DFT code", "no_value": "The gate changed the filling of the film's own levels by more than our limit, which is 2% of the added carriers, with both electrons and holes. That says nothing of a real stack's leakage, since this functional's gaps are too narrow and the levels may belong to the film's cut faces."}, "bulk_crystal": {"method": "The dielectric response of the film's bulk crystal in r²SCAN+rVV10, along the film's normal, at 0 K and in a fixed cell", "program": "our DFT code", "known_error": "Against measurements, the electronic value was 5% too high on average (41 crystals). The static one was a median of 5% off (43), but up to 60% too high where a mode is soft, and over three times too high in rutile.", "pressure_at_this_lattice_GPa": -0.1, "static_permittivity": 11.8, "electronic_permittivity": 4.77}, "structure": {"about": "As relaxed above. The first 60 atoms are the film's.", "cell_in_the_plane_A": [[3.893, 3.893], [-3.893, 3.893]], "symbols": "Cl Bi O O Bi Cl Cl Bi O O Bi Cl Cl Bi O O Bi Cl Cl Bi O O Bi Cl Cl Bi O O Bi Cl Cl Bi O O Bi Cl Cl Bi O O Bi Cl Cl Bi O O Bi Cl Cl Bi O O Bi Cl Cl Bi O O Bi Cl Sr Sr O O O O Ru Ru O O Sr Sr O O O O Ru Ru O O Sr Sr O O O O Ru Ru O O", "positions_A": "-2.00 3.95 52.88; -0.06 2.00 51.51; -0.06 0.06 50.26; 1.89 2.00 50.26; -2.00 3.95 49.01; -0.06 2.00 47.68; -2.00 3.95 45.48; -0.05 2.00 44.15; -0.05 0.05 42.90; 1.89 2.00 42.90; -2.00 3.95 41.65; -0.05 2.00 40.31; -2.00 3.94 38.12; -0.05 1.99 36.80; -0.05 0.05 35.54; 1.90 1.99 35.54; -1.99 3.94 34.29; -0.05 1.99 32.95; -1.99 3.94 30.75; -0.04 1.99 29.44; -0.04 0.04 28.18; 1.91 1.99 28.18; -1.99 3.93 26.94; -0.04 1.99 25.58; -1.98 3.93 23.38; -0.03 1.98 22.09; -0.03 0.04 20.82; 1.91 1.98 20.81; -1.99 3.93 19.58; 0.04 2.04 18.26; 1.89 3.95 52.88; -0.06 5.90 51.51; -0.06 3.95 50.26; -2.00 2.00 50.26; 1.89 3.95 49.01; -0.06 5.90 47.68; 1.89 3.95 45.48; -0.05 5.89 44.15; -0.05 3.95 42.90; -2.00 2.00 42.90; 1.89 3.95 41.65; -0.05 5.89 40.31; 1.90 3.94 38.12; -0.05 5.89 36.80; -0.05 3.94 35.54; -1.99 1.99 35.54; 1.90 3.94 34.29; -0.05 5.89 32.95; 1.90 3.94 30.75; -0.04 5.88 29.44; -0.04 3.93 28.18; -1.99 1.99 28.18; 1.91 3.93 26.94; -0.04 5.88 25.58; 1.91 3.93 23.38; -0.04 5.87 22.09; -0.03 3.93 20.81; -1.98 1.98 20.82; 1.91 3.94 19.58; -0.10 5.81 18.26; 1.88 3.93 6.00; -1.98 3.96 6.00; 0.27 6.00 6.00; -0.16 1.68 6.00; -0.19 3.86 7.75; 1.98 2.14 7.75; 0.04 1.91 7.98; 0.04 5.80 7.98; -3.63 3.85 8.21; 1.99 5.58 8.21; 2.10 3.79 9.96; -1.84 3.74 9.96; -0.18 5.61 9.98; 0.23 2.12 9.98; 1.98 5.54 11.70; -3.59 3.86 11.70; 0.02 5.80 11.92; 0.04 1.92 11.92; 1.98 2.20 12.14; -0.26 3.86 12.14; 1.88 3.93 13.97; -1.98 3.96 13.97; 0.25 6.01 13.87; -0.17 1.70 13.87; -0.16 3.87 15.63; 1.97 2.10 15.63; -0.01 1.92 15.82; 0.03 5.85 15.82; -3.63 3.88 15.99; 1.96 5.58 15.99"}, "run_times": ["structure search with the learned potential PET-MAD and D3 (90 atoms): 284 s on 16 vCPUs (AMD EPYC).", "r²SCAN+rVV10 relaxation of the stack in our DFT code (90 atoms): 746 s on 16 vCPUs (AMD EPYC).", "r²SCAN+rVV10 gating of the stack with frozen ions in our DFT code, 2 runs (90 atoms): 1,050 to 1,306 s each on 16 vCPUs (AMD EPYC, Intel Xeon).", "r²SCAN+rVV10 dielectric response of the bulk crystal in our DFT code (6 atoms): 39 s on 16 vCPUs (AMD EPYC)."]}